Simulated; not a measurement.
{"formula": "SrCu2Al5", "space_group": "Immm", "property": "orbital make-up of the electronic states", "method": {"name": "r²SCAN, with Löwdin's projections of the states", "program": "our DFT code", "known_error": "In our tests on 61 crystals, our DFT code and VASP agreed within 0.05 eV on a centre and 1 point on a share nine times in ten, but another choice of orbitals often changes a share by 10 to 60% of itself, and typically moves a centre by 0.1 eV, or by 0.3 for an early metal's d and 0.7 for a metal's p."}, "notes": ["Our DFT code projects the states on free atoms' orbitals, made orthogonal by Löwdin's method, and our own script averages over energy, so counts and shares are approximate.", "A shell's centre is the mean energy of the middle 80% of its filled states, over all its element's atoms, and its marks are the means around their 10% and 90% points. Its count includes its share of the bonds, so a formally empty shell has one too.", "Energies are from the Fermi level, and states are counted down to −12 eV, or −17 for Al 3p. A shell may have gaps between its marks, so its centre is a mean and needn't be a level. Weight in a distant band can pull a mark far out, and the centre too.", "Densities of states are of both spins, and are converged to about 5%, except beside narrow peaks and in dips. Those at the Fermi level are averaged over about 0.1 eV, so beside a steep edge they take in its tail.", "The rest of the states lies in shells that aren't named, such as most elements' outer s, or in no orbital, as between the atoms. Most metals' empty p shells aren't projected on, so their neighbours' counts and shares take in part of that weight.", "The empty d shell of Sr is projected on for the shares, and not for the counts.", "The d shell of Sr is wide enough to take in part of the neighbours' states, so its weight at the Fermi level can be too high."], "values": {"filled_shells": {"Cu 3d": {"electrons_per_atom": 9.7, "centre_eV": -4.19, "lower_mark_eV": -4.9, "upper_mark_eV": -3.2}, "Al 3p": {"electrons_per_atom": 2.4, "centre_eV": -3.53, "lower_mark_eV": -7.7, "upper_mark_eV": -0.8}}, "states_at_the_fermi_level_per_eV_per_atom": 0.25, "mean_states_per_eV_per_atom_in_ranges_from_the_fermi_level": {"−1.5 to 0 eV": 0.32, "−0.3 to 0 eV": 0.25, "0 to 0.3 eV": 0.25, "0 to 1.5 eV": 0.27}, "shares_at_the_fermi_level_percent": {"Al 3p": 59, "Sr 4d": 13, "Cu 3d": 7, "the rest": 22}, "states_at_the_fermi_level_per_eV_per_atom_of_its_element": {"Sr 4d": 0.26, "Cu 3d": 0.065, "Al 3p": 0.23}}, "structure": {"cell": {"a": 4.032, "b": 7.225, "c": 9.789}, "sites": [["Sr", "2a", 0, 0, 0], ["Cu", "4j", 0.5, 0, 0.2581], ["Al", "2d", 0.5, 0, 0.5], ["Al", "8l", 0, 0.186, 0.3446]], "relaxed_in": "r²SCAN", "starting_structure": "a calculated one, made by putting other elements into a structure from the Materials Project or the Crystallography Open Database and relaxing it with the learned potential PET-OMat"}, "ground_state": {"method": "r²SCAN", "program": "our DFT code", "energy_above_hull_meV_per_atom": 0, "magnetic_order": "none"}, "notes_on_the_results": {"notes": ["Within 1.5 eV of the Fermi level the density of states, per eV and atom and averaged over about 0.1 eV, is highest (0.59) at the upper end of that range. Within 1.5 eV of the Fermi level it is lowest (0.18) at +0.95 eV."]}, "run_times": {"this_property": ["Our DFT code, r²SCAN single point with density of states, 2 runs (8 atoms, 10×10×10 k-mesh, 19×19×19 k-mesh for the density of states): 41 to 49 s each on 16 vCPUs (AMD EPYC).", "Of these, the runs added for the analysis of the shells (methods run: r²SCAN) used 11 vCPU-minutes.", "Of these, the runs added for the analysis of the Fermi level (methods run: r²SCAN) used 13 vCPU-minutes.", "A calculation may also rest on runs that weren't added for it."]}}